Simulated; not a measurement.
{"formula": "K5CuTeS2", "space_group": "P4/mmm", "property": "effective masses", "method": {"name": "r²SCAN+rVV10 without spin–orbit coupling or phonons, as the bare bands' conductivity masses, averaged over each edge's carriers at 300 K", "program": "The DFT code and BoltzTraP2 26.3.1", "known_error": "We have no test on bands as narrow as its holes', whose masses depend strongly on the functional, and whose real carriers often hop as small polarons, while in our tests the electrons' masses of 12 semiconductors were 8% off HSE06's."}, "notes": ["A carrier's mass is the harmonic mean over directions.", "The distance to the next band is the least at one k-point, among the states within 0.1 eV of the edge.", "Spin–orbit coupling on its heavy atoms can change the masses markedly.", "Spin–orbit coupling splits a degenerate valence top, and can make the holes' density-of-states mass lighter.", "The remaining notes are on the crystal's structure and ground state.", "r²SCAN+rVV10 puts Cu's and Ag's filled d levels too high, so such a compound's gap is typically 0.6 to 1.1 eV too narrow, and can close."], "structure": {"cell": {"a": 5.939, "c": 10.17}, "sites": [["K", "1a", 0, 0, 0], ["K", "4i", 0, 0.5, 0.2366], ["Cu", "1b", 0, 0, 0.5], ["Te", "1c", 0.5, 0.5, 0], ["S", "2g", 0, 0, 0.2933]], "relaxed_in": "r²SCAN+rVV10", "starting_structure": "a calculated one from the Alexandria database"}, "values": {"electron_mass_mₑ": 0.44, "electron_masses_by_direction_mₑ": {"in the ab plane": 0.45, "along c": 0.41}, "electron_density_of_states_mass_mₑ": 0.42, "effective_density_of_conduction_states_at_300_K_per_cm3": 6.9e+18, "conduction_bottom_at": "Γ", "distance_to_the_next_conduction_band_eV": 1.05, "hole_mass_mₑ": 3.5, "hole_masses_by_direction_mₑ": {"in the ab plane": 2.8, "along c": 6.4}, "hole_density_of_states_mass_mₑ": 5.3, "effective_density_of_valence_states_at_300_K_per_cm3": 3.1e+20, "valence_top_at": "Z", "distance_to_the_next_valence_band_eV": 0.0}, "ground_state": {"method": "r²SCAN+rVV10", "program": "dft", "energy_above_hull_meV_per_atom": 85, "magnetic_order": "none"}, "notes_on_the_results": {"notes": ["Two bands meet at the valence top, to within 5 meV."]}, "run_times": {"this_property": ["r²SCAN+rVV10 single point with band energies, 2 runs (9 atoms, 36 k-points): 13 s (bands at 24 k-points) and 21 s (bands at 19 k-points) on 4 vCPUs (Intel Xeon).", "r²SCAN+rVV10 single point with band energies, 4 runs (9 atoms, 36 k-points): from 4 s (bands at 118 k-points) to 24 s (bands at 320 k-points) on 16 vCPUs, summing to 54 s.", "BoltzTraP2, band interpolation and Boltzmann transport (9 atoms, 3 bands, 258 irreducible k-points): 9 s on 4 vCPUs (Intel Xeon).", "Together these used 17 vCPU-minutes."]}}